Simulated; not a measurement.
{"formula": "Cs3TiBr6", "space_group": "C2/c", "property": "Bader charges", "method": {"name": "r²SCAN+U+rVV10 (U = 1.4 eV on Ti), with Bader's analysis of the density", "program": "our DFT code", "known_error": "In our tests on over 100 crystals, our DFT code's and VASP's mean charges of an element differed by 0.01 e in the median, and by about 0.3 e at most, in perchlorates, where our DFT code's match a calculation with all the electrons."}, "notes": ["A Bader charge is not an oxidation state: in a salt it's usually smaller, and in an alloy it also counts how the atoms share the space.", "Our own script averages the atoms' charges, and gives any maximum of the density on a bond between two like atoms of a non-metal or metalloid to those atoms.", "The remaining notes are on the crystal's structure and ground state.", "The crystal's structure is within 0.1 Å of space group R-3c.", "In our tests on five chlorides and bromides, the gap in r²SCAN with a U was up to 1.5 eV too narrow.", "r²SCAN+U+rVV10 can choose the wrong magnetic order, or give one to a crystal that really has none.", "A U can give moments to a compound with one d electron that really has none, as it does the metal SrVO₃, and VO₂, whose ions really pair.", "With a U, an order of the d orbitals can distort a crystal far more than it really does."], "caution": "The crystal's structure or ground state is in some doubt; see the notes after the results.", "values": {"mean_charges_e": {"Cs": 0.85, "Ti": 1.82, "Br": -0.73}, "mean_basin_volumes_Å3": {"Cs": 38.3, "Ti": 10.5, "Br": 40.0}}, "structure": {"cell": {"a": 13.192, "b": 13.16, "c": 9.356, "beta": 90.21}, "sites": [["Cs", "4e", 0, 0.1085, 0.25], ["Cs", "8f", 0.1802, 0.4288, 0.3909], ["Ti", "4c", 0.25, 0.25, 0], ["Br", "8f", 0.079, 0.3412, 0.0564], ["Br", "8f", 0.1461, 0.0912, 0.9205], ["Br", "8f", 0.239, 0.3196, 0.7365]], "relaxed_in": "r²SCAN+U+rVV10 (U = 1.4 eV on Ti)", "starting_structure": "a calculated one from the Alexandria database"}, "ground_state": {"method": "r²SCAN+U+rVV10", "program": "our DFT code", "energy_above_hull_meV_per_atom": 31, "magnetic_order": "ferromagnetic", "kind_of_order_is_decided_in_this_method": false}, "notes_on_the_results": {"notes": ["The basins leave out 10% of the cell, where the density is under 0.001 electrons per bohr³.", "The remaining notes are on the crystal's structure and ground state.", "The crystal's relaxation began in space group R-3c with 20 atoms in the primitive cell, and didn't keep that symmetry.", "The magnetic order is undecided, since the lowest states are too close to rank with confidence. The spins lie 8.1 Å or more apart and hardly couple, so they would be paramagnetic at all but the lowest temperatures."]}, "run_times": {"this_property": ["Our DFT code, r²SCAN+U+rVV10 single point with Bader charges (20 atoms, 48 k-points, spin-polarised): 31 s on 16 vCPUs (AMD EPYC)."]}}